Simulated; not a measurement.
{"title": "Selective deposition: binding and first reactions of SiMe₂(nBu)(NMe₂) [butyl(dimethylamino)dimethylsilane] on bare Mo(110)", "notation": "A star marks what is bound to the surface. Me is methyl, nBu is butyl and NMe₂ is dimethylamido.", "series": [{"series": "Selective deposition: SiMe₂(nBu)(NMe₂) [butyl(dimethylamino)dimethylsilane] on each surface", "what_changes": "the surface"}, {"series": "Selective deposition: each inhibitor on bare Mo(110)", "what_changes": "the inhibitor"}], "method": {"slab": "The slab was cut from the bulk crystal, with 4 atomic layers. The lowest 2 are held at the bulk's places. For this record DFT relaxed all but the 32 held atoms of the slab's 64 (Mo₆₄), in a periodic cell of 10.89 by 10.89 Å at 109° (1.12 nm²) that is 30 Å high.", "dft": "Plane-wave PAW DFT, with a cutoff of 510 eV (around which the plane waves fade out), a 3×3 mesh of k-points centred on Γ, Gaussian smearing of 0.2 eV and a dipole correction. Each gas is one molecule in a box, at the same cutoff. Structures were converged on r²SCAN+rVV10's own forces, to 0.03 eV/Å unless a doubt says otherwise, by our optimiser, in which a learned potential only chooses the next point. Each energy is then a single point with a search for lower electronic states, magnetic ones included. The values in optB88-vdW, rev-vdW-DF2 and RPBE are such single points on r²SCAN+rVV10's structures, and not those methods' own minima or saddles. RPBE has no dispersion term, so can put a state that dispersion binds, as it does a large adsorbed molecule, far too high.", "search_for_poses": "Poses of the whole molecule were proposed by the learned potential PET-MAD-S 1.6.0 and another learned potential, from 240 starts and by brief heating. DFT relaxed 6 of the lowest. The bound state is the lowest that stayed whole, of those and of the reactions' own starts, and a lower one may exist.", "search_for_reactions": "The sorts of reaction were chosen by rule, from the molecule's groups and the face's sites. Each was searched with the potential PET-MAD (PET-MAD-S 1.6, learned from r²SCAN without spin), with D3(BJ) added, from many docked starts at a few sites of each kind and from the lowest poses, by climbing from half-made bonds and by driving them. DFT followed the likeliest paths of the likeliest sorts, going by their tops and by how firmly their products are held. A product is its own path's, and a lower one may lie at another site. A saddle has a negative curvature in DFT, and was followed down on both sides. No barrier was searched for between the gas, the bound state and a path's own start. A lower path, or another reaction altogether, may exist.", "warnings": "The optimiser's points go through the program's interface for dynamics, which can warn of a trajectory's energy whenever the search jumps to an unrelated structure. A real change of electronic state at a given structure shows against its single point, and is then listed as a doubt.", "states": "All of these are r²SCAN+rVV10's, unless a key names another method. An atom's number is its place in the cell, and a bonded neighbour is any atom within about 1.3 times the sum of the covalent radii, which at a saddle can be a mere contact. Energies count from the surface before the step, with any arriving gas far away. An imaginary wavenumber is from DFT's curvature along a direction that the optimiser's model gave, so its size is a lower limit. Where a molecule has no bound empty level, its LUMO is a state of its box. A d band's centre is taken from 10 eV below the Fermi level to 5 eV above. The dipole is the whole cell's, and is positive where its positive end is on top. Lists of vibrations hold the other atoms still, and so can give a smaller imaginary one. Positions are those of the molecule and the atoms that hold it, with the vacuum along +z."}, "known_errors": ["This method's transition states missed our check against measurements: r²SCAN+rVV10 put 18 of 19, mostly of small molecules on silicon and metals, lower against the gas than experiments do, and was off by 0.38 eV on average (76% of their mean size, or 3.7 decades in a rate at 250 °C), and rev-vdW-DF2 by 0.30 eV (59%). A second check judged r²SCAN+rVV10's mean errors by pass marks that we fixed beforehand. Its measurements are mostly of small molecules, and its desorptions mostly of weakly bound ones, near 200 K. The 55 free-energy barriers to desorption from metals were 22% off, mostly too high, which passes, but is no better than guessing one value for all (rev-vdW-DF2 was 30% off, mostly too low, and misses). Without Au and Ag r²SCAN+rVV10's error is 32%, which would miss. The 31 on bare oxides and graphite were 18% off, which passes (rev-vdW-DF2 was 29% off, and misses). The 20 prefactors of desorption were 1.5 decades off, mostly too high, which only just passes, but is no better than guessing one value for all. The 16 free-energy barriers to a first reaction on metals were 26% off, mostly too low, which misses (rev-vdW-DF2 was 26% off, mostly too low, and misses). The 14 free-energy barriers to a layer's decomposition on metals were 51% off, mostly too high, which misses, and is no better than guessing one value for all (rev-vdW-DF2 was 50% off, and misses). The worst was four times too high, in a perfect layer that left its fragments no free site, and 3 more layers gave no value. The 10 chances that a precursor reacts at a collision were 4.2 decades off, too high in 8, which misses, and is no better than guessing one value for all (rev-vdW-DF2 was 4.0 decades off, too high in 8, and misses). About half of those references are our estimates from the dose that saturates a face, whereas the calculation is for its best site. The 12 chances that H₂ or CH₄ reacts at a collision with a metal were 1.6 decades off, too high in 12, which passes (rev-vdW-DF2 was 1.0 decades off, too high in 10, and passes). The 43 full layers' densities were 27% off, which misses. On metals the outcome was right for 42 of 43 molecules that react on heating, and 18 of 27 that leave whole, which misses. Another 5 of its slowest cases hadn't ended. No rate was checked for a precursor of Mo, Ru or Hf, on a native oxide, or for any precursor on a layer.", "In r²SCAN+rVV10, 39 bound states moved by 0.02 eV on average (1% of the binding), and by 0.2 eV at most. The tops of 34 fastest reactions moved by 0.11 eV (11% of the barrier): four were lower by 0.1 to 0.5 eV, and three were higher, the worst by 0.8 and 1.2 eV. Once a slower reaction's top fell by 0.5 eV, which made it the fastest. Both searches share their potentials and their rules for sites, so they can miss the same path.", "Outside the rates, energies are electronic ones, extrapolated to no smearing, with no zero-point, thermal or entropy terms and no spin–orbit coupling. They hold for this slab and coverage, and the slab's size wasn't varied for this case.", "The face is one ideal slab, without steps, defects or impurities other than any that its description names, and it carries one such molecule in each cell.", "These are calculated steps on ideal slabs, and no forecast of whether or where a film grows, even where the methods agree. A rule that we built on such steps called 22 of 50 published cases of selective deposition rightly (44%), where always saying “no selectivity” gets 25."], "doubts": ["Some of these results are doubtful; see the notes after them."], "binding": {"value": {"quantity": "adsorption energy, which is negative where it binds. With its sign turned it's the barrier to desorption, if none lies in the way of adsorption", "eV": {"r²SCAN+rVV10": -1.66, "optB88-vdW": -1.51, "rev-vdW-DF2": -1.4, "RPBE": 0.73}, "agreement": "The slab's 3 methods with dispersion agree on the sign, and span 0.26 eV, or 16% of r²SCAN+rVV10's value. RPBE, without dispersion, has the opposite sign to r²SCAN+rVV10."}, "relaxed_poses_above_the_lowest_in_r²SCAN+rVV10_eV": "0.00, 0.04, 0.08, 0.11, 0.11, 0.50. These are the relaxations' own energies, before any search for a lower magnetic state.", "held_by": "1 bond between its N and the face's Mo", "shortest_distances_Å": {"its N to the face's Mo": 2.43}, "its_most_stretched_bond": "Si–N, by 5%", "states": {"the surface alone": {"bonded_neighbours_Å": {"Mo49": "10 Mo at 2.65 to 3.15", "Mo53": "10 Mo at 2.65 to 3.14"}, "bader_charges_e": {"Mo49": -0.07, "Mo53": -0.07}, "work_function_eV": 4.74, "d_band_centres_from_the_fermi_level_eV": {"Mo49": -0.34, "Mo53": -0.34}, "dipole_e_Å": 0.08}, "the free molecule": {"bonded_neighbours_Å": {"Si65": "N88 1.73, C70 1.87, C77 1.88, C66 1.88", "H72": "C70 1.09", "N88": "C89 1.45, C87 1.45, Si65 1.73"}, "bader_charges_e": {"Si65": 3.01, "H72": 0.0, "N88": -1.51}, "homo_lumo_gap_eV": {"r²SCAN+rVV10": 4.76}}, "the bound molecule": {"bonded_neighbours_Å": {"Mo49": "N88 2.43, 10 Mo at 2.72 to 3.19", "Mo53": "10 Mo at 2.66 to 3.17", "Si65": "N88 1.82, C70 1.86, C77 1.87, C66 1.88", "H72": "C70 1.11", "N88": "C89 1.48, C87 1.48, Si65 1.82, Mo49 2.43"}, "bader_charges_e": {"Mo49": 0.17, "Mo53": 0.0, "Si65": 2.97, "H72": -0.03, "N88": -1.45, "sum over the atoms from the gas": -0.17}, "work_function_eV": 3.26, "dipole_e_Å": 0.98}}, "vibrations": {"method": "r²SCAN+rVV10, harmonic, with imaginary wavenumbers written as negative", "moving_atoms": "C8H21NSi", "zero_point_energy_less_the_reactants_eV": -0.04, "wavenumbers_per_cm": [3107, 3096, 3090, 3087, 3083, 3078, 3058, 3023, 3017, 3015, 3001, 2988, 2984, 2981, 2977, 2930, 2910, 2864, 2831, 2810, 2771, 1505, 1490, 1486, 1479, 1471, 1461, 1456, 1453, 1446, 1443, 1429, 1413, 1407, 1392, 1390, 1385, 1369, 1324, 1311, 1278, 1273, 1243, 1226, 1205, 1182, 1144, 1115, 1084, 1076, 1062, 1020, 1012, 995, 906, 893, 860, 832, 800, 761, 747, 742, 711, 682, 654, 631, 591, 457, 418, 381, 357, 343, 327, 308, 278, 266, 251, 235, 226, 215, 199, 177, 163, 150, 128, 114, 95, 86, 84, 63, 47, 38, 31]}, "positions_Å": "Mo49 3.63 5.12 12.72; Mo53 6.35 5.15 12.61; Si65 4.67 4.57 16.08; C66 4.41 5.01 17.88; H67 5.12 4.43 18.48; H68 4.60 6.07 18.09; H69 3.41 4.77 18.26; C70 6.32 5.29 15.61; H71 6.30 6.35 15.36; H72 6.83 4.74 14.79; H73 7.02 5.18 16.45; C74 7.40 0.02 16.59; C75 6.01 0.58 16.34; C76 6.02 2.10 16.25; C77 4.64 2.71 15.95; H78 7.84 0.44 17.50; H79 8.07 0.27 15.76; H80 7.39 -1.06 16.69; H81 5.32 0.26 17.13; H82 5.61 0.17 15.40; H83 6.73 2.40 15.47; H84 6.42 2.51 17.19; H85 4.29 2.34 14.97; H86 3.90 2.32 16.66; C87 2.05 4.69 15.51; N88 3.33 5.32 15.12; C89 3.23 6.76 15.47; H90 2.05 3.63 15.28; H91 1.21 5.17 14.98; H92 1.84 4.84 16.58; H93 4.16 7.28 15.26; H94 2.95 6.89 16.52; H95 2.41 7.23 14.89"}, "reactions": [{"sort": "scission of one of its C–H bonds", "equation": "SiMe₂(nBu)(NMe₂) → C₈H₂₀NSi* + H*, by C–H scission", "reacting_bonds": {"where_the_path's_search_began": "at a C bonded to three H and one Si, over one Mo atom", "bonds_to_break": ["C70–H72"], "pairs_that_the_search_drew_together": ["H72–Mo53", "C70–Mo53"]}, "outcome": "One saddle was found on the path. The product has a lower form, which a learned potential found and DFT relaxed, and the way to it wasn't calculated. The reaction energy is that form's.", "doubts": ["Some of these results are doubtful; see the notes after them."], "values": [{"quantity": "barrier, from the bound molecule to the highest saddle", "eV": {"r²SCAN+rVV10": 0.44, "optB88-vdW": 0.5, "rev-vdW-DF2": 0.42, "RPBE": 0.61}, "agreement": "The slab's 3 methods with dispersion span 0.08 eV, or 18% of r²SCAN+rVV10's value."}, {"quantity": "energy of the highest saddle, from the reactants apart", "eV": {"r²SCAN+rVV10": -1.22, "optB88-vdW": -1.0, "rev-vdW-DF2": -0.98, "RPBE": 1.34}, "agreement": "The slab's 3 methods with dispersion agree on the sign, and span 0.24 eV, or 20% of r²SCAN+rVV10's value. RPBE, without dispersion, has the opposite sign to r²SCAN+rVV10."}, {"quantity": "reaction energy with all the products on the surface, from the reactants apart", "eV": {"r²SCAN+rVV10": -2.62, "optB88-vdW": -2.29, "rev-vdW-DF2": -2.28, "RPBE": 0.02}, "agreement": "The slab's 3 methods with dispersion agree on the sign, and span 0.34 eV, or 13% of r²SCAN+rVV10's value."}], "states": [{"state": "the path's start", "is": "a minimum", "energy_eV": -1.66, "lengths_Å": {"C70–H72": 1.11, "H72–Mo53": 2.26, "C70–Mo53": 2.98}, "bonded_neighbours_Å": {"Mo53": "10 Mo at 2.66 to 3.18", "C70": "H71 1.09, H73 1.10, H72 1.11, Si65 1.86", "H72": "C70 1.11"}, "bader_charges_e": {"Mo53": 0.0, "C70": -0.81, "H72": -0.03, "sum over the atoms from the gas": -0.17}, "work_function_eV": 3.26, "dipole_e_Å": 0.98, "other_bonds_since_the_reactants": "Mo49–N88 formed"}, {"state": "the saddle", "is": "a saddle", "energy_eV": -1.22, "lengths_Å": {"C70–H72": 1.49, "H72–Mo53": 1.83, "C70–Mo53": 2.39}, "imaginary_wavenumber_per_cm": 1073, "bonded_neighbours_Å": {"Mo53": "H72 1.83, C70 2.39, 10 Mo at 2.69 to 3.18", "C70": "H71 1.09, H73 1.10, Si65 1.85, Mo53 2.39", "H72": "Mo53 1.83"}, "bader_charges_e": {"Mo53": 0.23, "C70": -1.03, "H72": -0.17, "sum over the atoms from the gas": -0.54}, "work_function_eV": 3.35, "dipole_e_Å": 0.92, "other_bonds_since_the_reactants": "Mo49–N88 formed"}, {"state": "the path's end", "is": "a minimum", "energy_eV": -2.43, "lengths_Å": {"C70–H72": 2.82, "H72–Mo53": 1.92, "C70–Mo53": 2.28}, "bonded_neighbours_Å": {"Mo53": "H72 1.92, C70 2.28, 10 Mo at 2.66 to 3.17", "C70": "H73 1.10, H71 1.13, Si65 1.87, Mo53 2.28, Mo54 2.47", "H72": "Mo53 1.92, Mo57 2.00, Mo56 2.02"}, "bader_charges_e": {"Mo53": 0.39, "C70": -1.2, "H72": -0.49, "sum over the atoms from the gas": -1.12}, "work_function_eV": 3.5, "dipole_e_Å": 0.83, "other_bonds_since_the_reactants": "Mo49–N88, Mo54–C70, Mo54–H71, Mo56–H72 and Mo57–H72 formed"}, {"state": "the settled product", "bonded_neighbours_Å": {"Mo53": "C70 2.33, 10 Mo at 2.62 to 3.22, Si65 3.13", "C70": "H73 1.12, H71 1.14, Si65 1.88, Mo54 2.31, Mo53 2.33, Mo58 2.62", "H72": "Mo61 1.93, Mo57 2.03, Mo62 2.04"}, "bader_charges_e": {"Mo53": 0.17, "C70": -1.26, "H72": -0.5}, "work_function_eV": 3.45, "dipole_e_Å": 0.86}], "vibrations_at_its_top": {"method": "r²SCAN+rVV10, harmonic, with imaginary wavenumbers written as negative", "moving_atoms": "C8H21NSi", "zero_point_energy_less_the_reactants_eV": -0.19, "wavenumbers_per_cm": [3103, 3101, 3090, 3087, 3068, 3059, 3051, 3018, 3014, 3000, 2993, 2991, 2987, 2986, 2979, 2928, 2901, 2890, 2857, 2780, 1653, 1495, 1485, 1481, 1479, 1460, 1458, 1452, 1447, 1439, 1433, 1423, 1410, 1396, 1391, 1369, 1356, 1322, 1308, 1275, 1266, 1229, 1203, 1178, 1154, 1116, 1087, 1081, 1062, 1028, 1022, 1011, 992, 919, 906, 891, 856, 802, 774, 747, 718, 702, 678, 647, 613, 568, 474, 451, 420, 376, 359, 331, 324, 298, 288, 269, 258, 241, 227, 224, 194, 187, 166, 152, 135, 120, 112, 85, 72, 59, 46, 36, -1074]}, "positions_Å": {"the saddle": "Mo49 3.63 5.13 12.72; Mo53 6.32 5.17 12.69; Si65 5.00 4.48 15.78; C66 5.02 4.95 17.61; H67 5.80 4.37 18.11; H68 5.25 6.00 17.77; H69 4.08 4.73 18.12; C70 6.59 5.09 15.06; H71 6.76 6.16 15.21; H72 7.44 4.50 13.98; H73 7.36 4.60 15.68; C74 7.52 -0.12 16.58; C75 6.15 0.46 16.28; C76 6.21 1.97 16.08; C77 4.86 2.61 15.76; H78 7.97 0.35 17.45; H79 8.20 0.03 15.73; H80 7.47 -1.20 16.77; H81 5.44 0.22 17.08; H82 5.74 0.00 15.36; H83 6.92 2.18 15.26; H84 6.65 2.42 16.98; H85 4.45 2.15 14.84; H86 4.13 2.32 16.52; C87 2.30 4.62 15.60; N88 3.52 5.27 15.07; C89 3.48 6.69 15.49; H90 2.26 3.57 15.31; H91 1.41 5.13 15.19; H92 2.25 4.71 16.69; H93 4.41 7.20 15.25; H94 3.30 6.77 16.57; H95 2.64 7.20 14.99", "the settled product": "Mo49 3.65 5.14 12.74; Mo53 6.40 5.19 12.60; Mo54 5.39 7.76 12.59; Mo57 9.12 5.11 12.60; Mo58 8.15 7.69 12.62; Mo61 0.95 5.11 12.59; Mo62 10.85 7.70 12.61; Si65 5.69 5.55 15.63; C66 5.60 6.49 17.25; H67 5.10 7.45 17.15; H68 5.09 5.92 18.03; H69 6.62 6.68 17.59; C70 6.44 6.72 14.35; H71 5.77 7.61 14.60; H72 10.56 6.01 13.72; H73 7.42 7.05 14.78; C74 10.53 3.49 16.65; C75 9.06 3.14 16.47; C76 8.20 4.36 16.19; C77 6.72 4.02 15.99; H78 11.14 2.60 16.83; H79 10.68 4.18 17.48; H80 10.92 3.97 15.74; H81 8.68 2.62 17.36; H82 8.95 2.43 15.64; H83 8.58 4.85 15.27; H84 8.33 5.10 16.99; H85 6.62 3.26 15.21; H86 6.33 3.56 16.91; C87 3.61 3.82 15.72; N88 3.97 5.14 15.14; C89 3.01 6.12 15.69; H90 4.26 3.03 15.31; H91 2.58 3.58 15.46; H92 3.71 3.83 16.81; H93 3.25 7.13 15.35; H94 3.02 6.11 16.79; H95 2.00 5.87 15.35"}, "notes_on_the_results": {"doubts": ["In the saddle the molecule comes within 2.4 Å of its periodic image, so the values are those of a crowded layer."]}}, {"sort": "scission of its Si–NMe₂ bond", "equation": "SiMe₂(nBu)(NMe₂) → SiMe₂(nBu)* + NMe₂*", "reacting_bonds": {"where_the_path's_search_began": "over one Mo atom", "bonds_to_break": ["Si65–N88"], "pairs_that_the_search_drew_together": ["Si65–Mo49", "N88–Mo49"]}, "outcome": "Two saddles were found on the path. The product has a lower form, which a learned potential found and DFT relaxed, and the way to it wasn't calculated. The reaction energy is that form's.", "doubts": ["Some of these results are doubtful; see the notes after them."], "values": [{"quantity": "barrier, from the bound molecule to the highest saddle", "eV": {"r²SCAN+rVV10": 0.5, "optB88-vdW": 0.68, "rev-vdW-DF2": 0.52, "RPBE": 0.88}, "agreement": "The slab's 3 methods with dispersion span 0.18 eV, or 36% of r²SCAN+rVV10's value."}, {"quantity": "energy of the highest saddle, from the reactants apart", "eV": {"r²SCAN+rVV10": -1.16, "optB88-vdW": -0.82, "rev-vdW-DF2": -0.88, "RPBE": 1.61}, "agreement": "The slab's 3 methods with dispersion agree on the sign, and span 0.34 eV, or 29% of r²SCAN+rVV10's value. RPBE, without dispersion, has the opposite sign to r²SCAN+rVV10."}, {"quantity": "reaction energy with all the products on the surface, from the reactants apart", "eV": {"r²SCAN+rVV10": -2.38, "optB88-vdW": -2.03, "rev-vdW-DF2": -2.07, "RPBE": 0.22}, "agreement": "The slab's 3 methods with dispersion agree on the sign, and span 0.35 eV, or 15% of r²SCAN+rVV10's value. RPBE, without dispersion, has the opposite sign to r²SCAN+rVV10."}], "notes": ["Where two minima follow each other on the path, the saddle between them wasn't located. They can differ in conformation or in bonding."], "states": [{"state": "saddle 1", "is": "a saddle", "energy_eV": -1.16, "lengths_Å": {"Si65–N88": 1.96, "Si65–Mo49": 2.85, "N88–Mo49": 2.21}, "imaginary_wavenumber_per_cm": 39, "bonded_neighbours_Å": {"Mo49": "N88 2.21, 10 Mo at 2.61 to 3.20", "Si65": "C70 1.90, C66 1.92, C77 2.00, N88 1.96, Mo52 2.85", "N88": "C89 1.46, C87 1.46, Si65 1.96, Mo49 2.21"}, "bader_charges_e": {"Mo49": 0.23, "Si65": 2.43, "N88": -1.38, "sum over the atoms from the gas": -0.6}, "work_function_eV": 3.52, "dipole_e_Å": 0.81, "other_bonds_since_the_reactants": "Mo52–Si65, Mo52–C77, Mo52–H85 and Mo53–H73 formed"}, {"state": "the settled product", "bonded_neighbours_Å": {"Mo49": "N88 2.23, 10 Mo at 2.67 to 3.19", "Si65": "C66 1.90, C70 1.91, C77 1.93, Mo56 2.59, Mo53 2.74, Mo52 2.83", "N88": "C87 1.47, C89 1.47, Mo50 2.19, Mo49 2.23"}, "bader_charges_e": {"Mo49": 0.28, "Si65": 1.83, "N88": -1.17}, "work_function_eV": 3.49, "dipole_e_Å": 0.83}], "notes_on_the_results": {"doubts": ["In saddle 1 the molecule comes within 2.6 Å of its periodic image, so the values are those of a crowded layer."]}}], "rates": {"about": "Rates are by transition-state theory, from each named method's energies on r²SCAN+rVV10's structures, with a value for each temperature. The spread is the range of the methods' logarithms. rev-vdW-DF2 and optB88-vdW are close kin, so their agreement shows little. Gases are ideal, with their translation, rigid rotation, symmetry number and spin. Calculated vibrations are r²SCAN+rVV10's harmonic ones, of the whole molecule and of the surface's light atoms that it engages. A small imaginary one counts as real, and any under 50 cm⁻¹ is raised to that. Estimated vibrations come from a rule of ours, which turns a gas's rigid motions into soft vibrations and is fitted to calculated ones, so their prefactors are only typical ones. On 919 calculated states, most of them outside that fit, it misses the free energy's thermal part by 12% on average (about 13-fold in a rate at 280 °C), and by far more with bulky ligands, so it's shifted to match a like calculated state where there is one. Every site is taken to cover 0.2 nm², to match the calculated one, to ignore its neighbours and to trap each molecule that strikes it while it's empty. Desorption follows from that by detailed balance. “At once” marks a constant over kT/h, about 10¹³ s⁻¹, where this theory fails and no spread is given. A reaction's rate is how fast an unreacted site is converted for good, if that were its only reaction. A product can fall back until its by-product leaves, or until a further step uses it up, which is assumed to take a second. Only the time that a site spends unreacted is counted, so a rate can exceed that step's. An H atom that splits off an arriving molecule on a metal is assumed not to return. The rate includes the wait for a molecule, so it can't exceed the collisions, and methods that all reach that limit may still differ on the barrier. Tunnelling, other conformers and a weakly bound molecule's free gliding are left out, so the spread isn't the whole error. These are single steps on an ideal face, and not rates of growth.", "celsius": [150, 250, 350, 450], "gas_pressure_Pa": 10, "log10_collisions_with_a_site_per_second": [4.3, 4.3, 4.2, 4.2], "the_whole_molecule": {"vibrations": "calculated", "entropy_of_adsorption_J_per_mol_K_at_250_C_and_1_bar": -230, "desorption": {"log10_prefactor_per_second_at_250_C": 20.1, "arrhenius_activation_energy_eV_at_250_C": {"r²SCAN+rVV10": 1.64, "rev-vdW-DF2": 1.38, "optB88-vdW": 1.49}, "log10_rate_constant_per_second": {"r²SCAN+rVV10": [0.4, 4.2, 6.7, 8.5], "rev-vdW-DF2": [3.6, 6.7, 8.9, 10.4], "optB88-vdW": [2.3, 5.7, 8.0, 9.6], "spread": [3.2, 2.5, 2.2, 1.9]}}, "log10_share_of_sites_taken_if_it_did_not_react": {"r²SCAN+rVV10": [0.0, -0.3, -2.5, -4.3], "rev-vdW-DF2": [-0.1, -2.5, -4.6, -6.2], "optB88-vdW": [0.0, -1.4, -3.7, -5.4], "spread": [0.1, 2.2, 2.1, 1.9]}}, "reactions": [{"equation": "SiMe₂(nBu)(NMe₂) → C₈H₂₀NSi* + H*, by C–H scission", "note": "By r²SCAN+rVV10 at 450 °C its H could return within a second, so its rate holds only if that H is carried off.", "vibrations": "calculated", "over_its_transition_state_from_the_bound_molecule": {"log10_prefactor_per_second_at_250_C": 12.5, "arrhenius_activation_energy_eV_at_250_C": {"r²SCAN+rVV10": 0.32, "rev-vdW-DF2": 0.3, "optB88-vdW": 0.38}, "log10_rate_constant_per_second": {"r²SCAN+rVV10": [8.7, 9.5, 9.9, 10.3], "rev-vdW-DF2": [9.0, 9.7, 10.1, 10.5], "optB88-vdW": [8.0, 8.9, 9.5, 9.9], "spread": [1.0, 0.8, 0.6, 0.6]}}, "log10_reverse_rate_constant_per_second": {"r²SCAN+rVV10": [-3.3, -0.1, 2.1, 3.7], "rev-vdW-DF2": [-2.2, 0.8, 2.9, 4.4], "optB88-vdW": [-1.9, 1.0, 3.1, 4.5], "spread": [1.4, 1.1, 1.0, 0.8]}, "log10_chance_that_a_colliding_molecule_reacts_before_it_leaves": {"r²SCAN+rVV10": [0.0, 0.0, 0.0, 0.0], "rev-vdW-DF2": [0.0, 0.0, 0.0, -0.3], "optB88-vdW": [0.0, 0.0, 0.0, -0.2], "spread": [0.0, 0.0, 0.0, 0.3]}, "log10_rate_per_site_per_second_if_it_were_the_only_reaction": {"r²SCAN+rVV10": [4.3, 4.3, 4.2, 4.2], "rev-vdW-DF2": [4.3, 4.3, 4.2, 3.9], "optB88-vdW": [4.3, 4.3, 4.2, 4.0], "spread": [0.0, 0.0, 0.0, 0.3]}}, {"equation": "SiMe₂(nBu)(NMe₂) → SiMe₂(nBu)* + NMe₂*", "note": "By r²SCAN+rVV10 at 350 °C its product mostly falls back, so its rate rests on the assumed further step, and would be higher if that is quicker, as when its parts move apart on the metal or one of them desorbs.", "vibrations": "calculated and estimated", "over_its_transition_state_from_the_bound_molecule": {"log10_prefactor_per_second_at_250_C": 11.9, "log10_rate_constant_per_second": {"r²SCAN+rVV10": [6.8, 7.7, 8.4, 8.9], "rev-vdW-DF2": [6.5, 7.5, 8.2, 8.7], "optB88-vdW": [4.5, 5.9, 6.9, 7.6], "spread": [2.3, 1.8, 1.5, 1.3]}}, "log10_rate_per_site_per_second_if_it_were_the_only_reaction": {"r²SCAN+rVV10": [4.3, 4.3, 3.0, 0.3], "rev-vdW-DF2": [4.3, 3.7, 0.5, -1.9], "optB88-vdW": [4.1, 3.4, 0.2, -2.1], "spread": [0.2, 0.9, 2.8, 2.4]}}]}, "notes_on_the_results": {"doubts": ["The bound molecule comes within 2.4 Å of its periodic image, so its energy includes that contact."]}, "run_times": ["placing of the adsorbate's starts, by geometry alone: 7 s on 4 vCPUs (AMD EPYC).", "relaxations with a learned potential, and not DFT, 2 runs (95 atoms): 2 to 64 s each on one shared H100.", "anneals by molecular dynamics, and relaxations with a learned potential, and not DFT, 3 runs (95 atoms): 36 to 73 s each on one shared H100.", "search for poses with the learned potential PET-MAD-S 1.6.0 and D3 (95 atoms): 1,360 s on 16 vCPUs (AMD EPYC).", "r²SCAN+rVV10 relaxation, with the learned potential PET-MAD choosing the steps, 9 runs (64 to 95 atoms): 107 to 709 s each on 16 vCPUs (AMD EPYC).", "r²SCAN+rVV10 single point, with a search for lower electronic states, 13 runs (64 to 95 atoms): 547 to 2,054 s each on 16 vCPUs (AMD EPYC, Intel Xeon).", "r²SCAN+rVV10 relaxation of a molecule in the DFT code, with the learned potential PET-MAD choosing the steps (31 atoms): 83 s on 16 vCPUs (Intel Xeon).", "r²SCAN+rVV10 single point of a molecule in the DFT code, with a search for lower electronic states (31 atoms): 40 s on 16 vCPUs (AMD EPYC).", "search for the step's paths with the learned potential PET-MAD and D3(BJ), 2 runs (95 atoms): 1,419 to 2,980 s each on 16 vCPUs (Intel Xeon).", "r²SCAN+rVV10 search for saddles and their ends in the DFT code, with the learned potential PET-MAD choosing the steps, 2 runs (95 atoms): 2,176 to 10,301 s each on 32 vCPUs (AMD EPYC).", "rev-vdW-DF2 single point, with a search for lower electronic states, 4 runs (64 to 95 atoms): 331 to 808 s each on 16 vCPUs (AMD EPYC, Intel Xeon).", "optB88-vdW single point, with a search for lower electronic states, 4 runs (64 to 95 atoms): 370 to 1,403 s each on 16 vCPUs (AMD EPYC, Intel Xeon).", "RPBE single point, with a search for lower electronic states, 4 runs (64 to 95 atoms): 315 to 1,382 s each on 16 vCPUs (AMD EPYC, Intel Xeon).", "rev-vdW-DF2 single point of a molecule in the DFT code, with a search for lower electronic states (31 atoms): 26 s on 16 vCPUs (AMD EPYC).", "optB88-vdW single point of a molecule in the DFT code, with a search for lower electronic states (31 atoms): 25 s on 16 vCPUs (AMD EPYC).", "RPBE single point of a molecule in the DFT code, with a search for lower electronic states (31 atoms): 29 s on 16 vCPUs (Intel Xeon).", "rev-vdW-DF2 single points on 3 structures in the DFT code, with a search for lower electronic states (95 atoms): 1,064 s on 16 vCPUs (AMD EPYC).", "optB88-vdW single points on 3 structures in the DFT code, with a search for lower electronic states (95 atoms): 1,691 s on 16 vCPUs (AMD EPYC).", "RPBE single points on 3 structures in the DFT code, with a search for lower electronic states (95 atoms): 1,089 s on 16 vCPUs (AMD EPYC).", "rev-vdW-DF2 single points on 5 structures in the DFT code, with a search for lower electronic states (95 atoms): 5,532 s on 16 vCPUs (Intel Xeon).", "optB88-vdW single points on 5 structures in the DFT code, with a search for lower electronic states (95 atoms): 2,370 s on 16 vCPUs (AMD EPYC).", "RPBE single points on 5 structures in the DFT code, with a search for lower electronic states (95 atoms): 1,764 s on 16 vCPUs (AMD EPYC).", "r²SCAN+rVV10 force constants by finite differences in the DFT code, 29 runs (31 to 95 atoms): 1,111 to 5,276 s each on 16 vCPUs (AMD EPYC, Intel Xeon)."]}